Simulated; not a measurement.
{"formula": "Ba4Au3Ge20", "space_group": "Pm-3n", "property": "relaxed structure and ground state", "method": {"name": "LDA", "program": "dft", "in_general": "The crystal is relaxed with density functional theory in a plane-wave PAW code, using LDA, the local density approximation, with spin. DFT starts from a learned potential's guess (PET-MAD or PET-OMat) where that lies near the starting structure, and from the starting structure too where the guess goes far. A few collinear magnetic orders are tried wherever a moment survives, and the relaxation keeps the starting symmetry unless such an order lowers it. All this is at 0 K, for perfectly ordered crystals, without zero-point energy, spin–orbit coupling, a Hubbard U or long-range dispersion forces.", "caveats": ["Its PAW files were made for PBE, and in tests two programs' LDA formation energies typically differed by 0.01 eV per atom, and by 0.02 in oxides."]}, "values": {"volume_Å3_per_atom": 22.5, "density_g_per_cm3": 7.09, "formation_energy_eV_per_atom": -0.376, "band_gap_eV": 0.0, "magnetic_order": "none"}, "structure": {"cell": {"a": 10.671}, "sites": [["Ba", "2a", 0, 0, 0], ["Ba", "6c", 0.25, 0, 0.5], ["Au", "6d", 0.25, 0.5, 0], ["Ge", "16i", 0.1832, 0.1832, 0.1832], ["Ge", "24k", 0, 0.1168, 0.3094]], "relaxed_in": "LDA", "starting_structure": "a calculated one from the Materials Project", "before_relaxation": {"space_group": "Pm-3n", "cell": {"a": 11.004}, "sites": [["Ba", "2a", 0, 0, 0], ["Ba", "6c", 0.25, 0, 0.5], ["Au", "6d", 0.25, 0.5, 0], ["Ge", "16i", 0.1831, 0.1831, 0.1831], ["Ge", "24k", 0, 0.1167, 0.3086]]}}, "notes_on_the_results": {"notes": ["Relaxed Ba₄Au₃Ge₂₀: space group Pm-3n, 54 atoms in the primitive cell, 22.50 Å³ per atom, 7.09 g/cm³", "Neighbours: Ba1 has 20 Ge (8 at 3.39 and 12 at 3.53 Å). Ba2 has 20 Ge (8 at 3.58, 8 at 3.97 and 4 at 4.14 Å) and 4 Au at 3.77 Å. Au has 4 Ge at 2.48 Å and 4 Ba at 3.77 Å. Ge1 has 4 Ge (1 at 2.47 and 3 at 2.48 Å), 4 Ba (1 at 3.39 and 3 at 3.97 Å) and 3 Au at 3.97 Å [9 more Ge at 3.91 to 4.00 Å]. Ge2 has 3 Ge (2 at 2.48 and 1 at 2.49 Å), 1 Au at 2.48 Å and 4 Ba (1 at 3.53, 2 at 3.58 and 1 at 4.14 Å) [11 more Ge at 3.99 to 4.08 Å].", "Formation energy: −0.376 eV per atom, from bcc Ba (space group Im-3m), fcc Au (space group Fm-3m) and Ge (space group Fd-3m).", "Magnetism: no moments survive from a start with parallel spins.", "Band gap (LDA): none, so it is a metal. The density of states at the Fermi level, averaged over about 0.1 eV, is 0.27 per eV per atom."]}, "run_times": {"this_calculation": ["The learned potential PET-MAD, first guess at the structure, which DFT may not use (54 atoms): 13 s on 4 vCPUs (AMD EPYC).", "LDA single point, 3 runs (54 atoms): from 23 s (5×5×5 k-mesh) to 28 s (32 k-points, spin-polarised, light settings) on 16 vCPUs (Intel Xeon), summing to 76 s.", "LDA single point (54 atoms, 32 k-points, light settings): 28 s on 4 vCPUs (AMD EPYC).", "LDA relaxation (54 atoms, 32 k-points, 5 steps): 58 s on 16 vCPUs (AMD EPYC).", "LDA single point with band energies, 2 runs (54 atoms, 54 k-points, bands at 19 k-points): 42 to 47 s each on 16 vCPUs (Intel Xeon).", "Together these used 62 vCPU-minutes."]}}